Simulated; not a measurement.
{"formula": "V5IrPt4", "space_group": "P4/mmm", "property": "Bader charges", "method": {"name": "r²SCAN, with Bader's analysis of the density", "program": "our DFT code", "known_error": "In our tests on over 100 crystals, our DFT code's and VASP's mean charges of an element differed by 0.01 e in the median, and by about 0.3 e at most, in perchlorates, where our DFT code's match a calculation with all the electrons."}, "notes": ["A Bader charge is not an oxidation state: in a salt it's usually smaller, and in an alloy it also counts how the atoms share the space.", "Our own script averages the atoms' charges, and gives any maximum of the density on a bond between two like atoms of a non-metal or metalloid to those atoms.", "Electrons between the atoms, as in an electride, count as an atom's unless the density has a maximum there.", "The values leave out spin–orbit coupling.", "The remaining notes are on the crystal's structure and ground state.", "r²SCAN can give a metal moments that are too large, or that the real one lacks, and can choose the wrong order."], "values": {"mean_charges_e": {"V": 1.13, "Ir": -1.2, "Pt": -1.11}, "mean_basin_volumes_Å3": {"V": 9.7, "Ir": 18.1, "Pt": 18.6}}, "structure": {"cell": {"a": 2.712, "c": 19.181}, "sites": [["V", "1a", 0, 0, 0], ["V", "2g", 0, 0, 0.2019], ["V", "2g", 0, 0, 0.4047], ["Ir", "1d", 0.5, 0.5, 0.5], ["Pt", "2h", 0.5, 0.5, 0.1012], ["Pt", "2h", 0.5, 0.5, 0.302]], "relaxed_in": "r²SCAN", "starting_structure": "a calculated one from the Alexandria database"}, "ground_state": {"method": "r²SCAN", "program": "our DFT code", "energy_above_hull_meV_per_atom": 41, "magnetic_order": "antiferromagnetic"}, "repeats": [{"of": "Bader's analysis", "report": ["VASP has no result, since this run didn't finish."]}], "run_times": {"this_property": ["Our DFT code, r²SCAN single point with Bader charges (20 atoms, 392 k-points, spin-polarised): 68 s on 16 vCPUs (AMD EPYC)."]}}